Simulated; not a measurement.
{"formula": "Pd(SO4)2", "space_group": "C2/m", "property": "Bader charges", "method": {"name": "r²SCAN+rVV10, with Bader's analysis of the density", "program": "our DFT code", "known_error": "In our tests on over 100 crystals, our DFT code's and VASP's mean charges of an element differed by 0.01 e in the median, and by about 0.3 e at most, in perchlorates, where our DFT code's match a calculation with all the electrons."}, "notes": ["Sites are numbered by element in the order of the structure's list, and are given only where an element's atoms differ by 0.05 e or more.", "A Bader charge is not an oxidation state: in a salt it's usually smaller, and in an alloy it also counts how the atoms share the space.", "Our own script averages the atoms' charges, and gives any maximum of the density on a bond between two like atoms of a non-metal or metalloid to those atoms.", "The remaining notes are on the crystal's structure and ground state.", "In our tests on compounds of Rh, Ir, Pd, Pt or Au with oxygen or a halogen, the gap in r²SCAN+rVV10 was typically 30 to 50% narrower than HSE06's, which may itself be too wide."], "caution": "The crystal's structure or ground state is in some doubt; see the notes after the results.", "values": {"mean_charges_e": {"Pd": 1.55, "S": 3.97, "O": -1.19}, "charges_of_unlike_sites_e": {"O1": -1.19, "O2": -1.27, "O3": -1.14}, "mean_basin_volumes_Å3": {"Pd": 12.1, "S": 3.7, "O": 14.8}}, "structure": {"cell": {"a": 9.518, "b": 6.59, "c": 4.55, "beta": 100.8}, "sites": [["Pd", "2a", 0, 0, 0], ["S", "4i", 0.1966, 0, 0.6576], ["O", "4i", 0.1748, 0, 0.321], ["O", "4i", 0.3467, 0, 0.7636], ["O", "8j", 0.115, 0.1754, 0.7654]], "relaxed_in": "r²SCAN+rVV10", "starting_structure": "a calculated one from the Alexandria database"}, "ground_state": {"method": "r²SCAN+rVV10", "program": "our DFT code", "energy_above_hull_meV_per_atom": 0, "magnetic_order": "none"}, "notes_on_the_results": {"notes": ["The remaining notes are on the crystal's structure and ground state.", "Learned potentials relaxed some other structures of this formula and put them higher, and DFT didn't calculate them, so one may still be lower."]}, "run_times": {"this_property": ["Our DFT code, r²SCAN+rVV10 single point with Bader charges (11 atoms, 288 k-points): 12 s on 16 vCPUs (AMD EPYC)."]}}